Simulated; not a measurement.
{"formula": "LaAuTe", "space_group": "P4/nmm", "property": "band gap", "method": {"name": "HSE06, without phonons or spin–orbit coupling, but for the values that name the coupling", "program": "dft", "known_error": "In our tests HSE06 closed several narrow gaps, of up to 0.3 eV, and an optical one of 0.75 eV. A zero can also be false where the real crystal has a lower symmetry."}, "notes": ["The calculation keeps the crystal's symmetry, so it could miss a gap that needs orbitals or charges to order, or atoms to pair."], "caution": "The crystal's structure or ground state is in some doubt; see the notes after the results.", "structure": {"origin_choice": 2, "cell": {"a": 4.477, "c": 8.61}, "sites": [["La", "2c", 0.25, 0.25, 0.2576], ["Au", "2a", 0.75, 0.25, 0], ["Te", "2c", 0.25, 0.25, 0.6462]], "relaxed_in": "r²SCAN+rVV10", "starting_structure": "a calculated one from the Alexandria database"}, "values": {"band_gap_eV": 0.0, "band_gap_with_spin_orbit_eV": 0.0}, "ground_state": {"method": "r²SCAN+rVV10", "program": "dft", "energy_above_hull_meV_per_atom": 72, "band_gap_eV": 0.0, "band_gap_with_spin_orbit_eV": 0.0, "magnetic_order": "none"}, "notes_on_the_results": {"notes": ["The bands touch, cross or nearly do, so any gap is under 0.05 eV.", "The band edges aren't followed once the gap has closed, so how far the bands overlap or have crossed is unknown.", "When HSE06 is made self-consistent with spin–orbit coupling, any gap is still under 0.05 eV.", "The remaining notes are on the crystal's structure and ground state.", "The ground state's bands, in r²SCAN+rVV10, touch or overlap only slightly, and that functional can close a real gap."]}, "run_times": {"this_property": ["HSE06 single point with band energies (6 atoms, 108 k-points, bands at 4 k-points): 23 s on 16 vCPUs (AMD EPYC).", "HSE06+SOC single point with band energies (6 atoms, 108 k-points, bands at 3 k-points): 2.7 min on 16 vCPUs (AMD EPYC).", "Together these used 49 vCPU-minutes."]}}